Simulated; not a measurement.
{"material": "Cd on H-terminated diamond(110)", "family": "contacts to diamond", "design": {"semiconductor": "diamond", "face": "(110)", "contact": "Cd", "termination": "H"}, "name": "Cd on H-terminated diamond(110)", "semiconductor": "diamond", "semiconductor_face": "(110)", "contact": "Cd", "contact_structure": "hcp", "contact_space_group": "P6_3/mmc", "spin": "none, so any magnetic order is left out", "terminating_element": "H", "segregated_element": null, "method": "Periodic cells of alternating semiconductor and contact, each with two interfaces and its own orientation of the contact, which takes the strain. The learned potential PET-MAD chose each cell's endings and arrangement. Our DFT code then relaxed all but the semiconductor's middle in r²SCAN (PAW, 480 eV). A barrier joins r²SCAN's Fermi level to the bulk's HSE06 band edges through the electrostatic potential in that middle, with spin–orbit coupling in the valence edge. It and the interface energy are means of the cell's two interfaces. The interface energy is against the bulk semiconductor and the strained contact, whose strain energy is the learned potential's, at the chemical potentials given, which are in the middle of any range that is left free, and against the pure element for any added atoms. That with no reservoir has each cell at the potentials that favour it least, of those that the two crystals allow. A relaxation has settled once its forces are under 0.12 eV/Å and the next step promises under 0.03 eV, or once they are under 0.35 eV/Å and two steps have gained under 0.03 eV.", "check_against_measurements": {"summary": "This method failed its comparison with measurements on such contacts. Against published hole barriers of 38 contacts on bare or terminated diamond, it was 0.62 eV off (root mean square), and 0.31 eV too high on average. The difference between two contacts or terminations was 0.66 eV off, which ties with the 0.67 eV of predicting none. Compounds and interface energies are unchecked. That comparison came before terminated faces were made to keep their order, and a rerun of most of those cases was no better. The calculated gap is 5.30 eV, against a measured 5.47 (as quoted by Baumann and Nemanich, Journal of Applied Physics 83, 2072, 1998). So these values are this method's, and aren't known to be a real contact's.", "properties": {}}, "notes": ["the interface energy includes the added atoms' binding, against their own gas or crystal, so it can be negative", "every interface is clean and at 0 K; the search lets the outer 3 to 4 Å of each crystal mix, which for a reactive metal can take up most or all of the contact, as that may be only 11 Å thick", "the search is short and can miss the lowest arrangement, and the barriers have no image lowering or band bending", "the k-mesh is shifted to leave out the zone's centre, so states at a band's very edge aren't sampled; a negative barrier means that the Fermi level lies in the band, and its size is rough", "VASP supplied the band edges' small steps from the k-mesh to the true extrema, and the spin–orbit shift", "each face has one terminating atom for each of its outer atoms, and the search favoured arrangements that keep that layer on it under the contact"], "caution": "Some of these results are doubtful; see the notes after them.", "electron_barrier_eV": 4.85, "hole_barrier_eV": 0.45, "hse06_band_gap_eV": 5.3, "interface_energy_J_per_m2": -0.57, "interface_energy_with_no_reservoir_J_per_m2": -0.57, "values_are": "means over the cells", "cells_without_a_result": 0, "barrier_standard_error_eV": 0.08, "barrier_standard_error_is": "from the 0.14 eV by which such a contact's cells usually scatter", "chemical_potentials_against_the_elements_eV": {"C": 0.0, "Cd": 0.0}, "cells": [{"contact_face": "(0001)", "contact_strains_percent": [2.9, -2.0], "area_angstrom2": 53.8, "formula": "C168H24Cd35", "electron_barrier_eV": 4.85, "hole_barrier_eV": 0.45, "interface_energy_J_per_m2": -0.61, "k_mesh": [6, 4, 1], "largest_force_eV_per_angstrom": 0.056, "relaxation_settled": true, "thickest_mixed_layer_angstrom": 0.0, "contact_atoms": 35, "contact_atoms_over_3.6_angstrom_from_the_semiconductors": 35, "structure_from_the_learned_potential": {"lattice_angstrom": [[-5.035, 0.0, 0.0], [-2.518, -10.682, 0.0], [1.03, 2.743, 36.281]], "species": ["Cd", "Cd", "Cd", "Cd", "Cd", "Cd", "Cd", "Cd", "Cd", "Cd", "Cd", "Cd", "Cd", "Cd", "H", "H", "H", "H", "H", "H", "H", "H", "H", "H", "H", "H", "C", "C", "C", "C", "C", "C", "C", "C", "C", "C", "C", "C", "C", "C", "C", "C", "C", "C", "C", "C", "C", "C", "C", "C", "C", "C", "C", "C", "C", "C", "C", "C", "C", "C", "C", "C", "C", "C", "C", "C", "C", "C", "C", "C", "C", "C", "C", "C", "C", "C", "C", "C", "C", "C", "C", "C", "C", "C", "C", "C", "C", "C", "C", "C", "C", "C", "C", "C", "C", "C", "C", "C", "C", "C", "C", "C", "C", "C", "C", "C", "C", "C", "C", "C", "C", "C", "C", "C", "C", "C", "C", "C", "C", "C", "C", "C", "C", "C", "C", "C", "C", "C", "C", "C", "C", "C", "C", "C", "C", "C", "C", "C", "C", "C", "C", "C", "C", "C", "C", "C", "C", "C", "C", "C", "C", "C", "C", "C", "C", "C", "C", "C", "C", "C", "C", "C", "C", "C", "C", "C", "C", "C", "C", "C", "C", "C", "C", "C", "C", "C", "C", "C", "C", "C", "C", "C", "C", "C", "C", "C", "C", "C", "C", "C", "C", "C", "C", "C", "H", "H", "H", "H", "H", "H", "H", "H", "H", "H", "H", "H", "Cd", "Cd", "Cd", "Cd", "Cd", "Cd", "Cd", "Cd", "Cd", "Cd", "Cd", "Cd", "Cd", "Cd", "Cd", "Cd", "Cd", "Cd", "Cd", "Cd", "Cd"], "cartesian_positions_angstrom": [[-2.666, -4.521, -15.269], [-2.667, -1.468, -15.273], [-5.182, -2.994, -15.272], [-5.182, -6.046, -15.263], [-2.665, -10.622, -15.262], [-2.666, -7.572, -15.256], [-5.183, -9.098, -15.258], [-1.035, -4.518, -12.408], [-1.035, -1.466, -12.413], [-3.554, -6.046, -12.346], [-3.555, -9.097, -12.361], [-3.552, -2.997, -12.352], [-6.073, -7.572, -12.383], [-6.072, -10.627, -12.36], [-2.523, -0.576, -9.068], [-2.525, -7.704, -9.062], [-2.524, -4.133, -9.07], [-5.04, -7.693, -9.072], [-6.305, -9.207, -9.06], [-6.292, -5.643, -9.06], [-3.787, -5.644, -9.059], [-5.04, -4.148, -9.059], [-3.782, -2.084, -9.061], [-1.264, -2.087, -9.058], [-3.781, -9.203, -9.055], [-5.042, -0.587, -9.064], [-2.524, -7.102, -8.148], [-3.784, -6.247, -8.147], [-6.3, -6.246, -8.149], [-5.042, -7.102, -8.152], [-2.526, -3.541, -8.15], [-1.266, -2.688, -8.145], [-7.561, -10.667, -8.151], [-5.042, -3.543, -8.148], [-5.042, -10.661, -8.152], [-3.783, -9.808, -8.144], [-6.303, -9.81, -8.147], [-3.785, -2.686, -8.148], [-5.042, -0.891, -6.917], [-5.043, -8.012, -6.921], [-2.524, -8.012, -6.919], [-3.788, -5.336, -6.918], [-1.266, -1.774, -6.918], [-2.528, -4.453, -6.92], [-6.302, -5.333, -6.92], [-5.044, -4.451, -6.917], [-2.524, -0.89, -6.925], [-6.302, -8.896, -6.919], [-3.782, -8.894, -6.916], [-3.782, -1.773, -6.92], [-5.042, 0.003, -5.658], [-3.782, -6.23, -5.66], [-5.042, -7.12, -5.661], [-2.523, -7.119, -5.659], [-5.04, -10.682, -5.662], [-2.523, -3.561, -5.659], [-5.041, -3.557, -5.658], [-6.3, -6.23, -5.662], [-1.264, -2.669, -5.659], [-3.782, -9.79, -5.658], [-3.782, -2.668, -5.662], [-6.3, -9.792, -5.66], [-5.036, -0.891, -4.404], [-2.52, -8.013, -4.404], [-6.297, -5.342, -4.404], [-3.781, -5.342, -4.401], [-5.039, -8.012, -4.404], [-1.258, -1.781, -4.401], [-2.517, -0.89, -4.403], [-5.039, -4.452, -4.404], [-3.777, -1.78, -4.402], [-2.521, -4.454, -4.402], [-3.779, -8.901, -4.401], [-6.297, -8.903, -4.402], [0.0, 0.0, -3.147], [-1.259, -2.67, -3.147], [-2.518, -7.121, -3.147], [-3.777, -9.792, -3.147], [-2.518, 0.0, -3.147], [-3.777, -2.67, -3.147], [-5.036, -7.121, -3.147], [-6.294, -9.792, -3.147], [-5.036, -3.561, -3.147], [-6.294, -6.231, -3.147], [-2.518, -3.561, -3.147], [-3.777, -6.231, -3.147], [-6.294, -8.902, -1.888], [-5.036, -0.89, -1.888], [-1.259, -5.341, -1.888], [-2.518, -8.011, -1.888], [-3.777, -8.902, -1.888], [-2.518, -0.89, -1.888], [-3.777, -5.341, -1.888], [-5.036, -8.011, -1.888], [-3.777, -1.78, -1.888], [-5.036, -4.451, -1.888], [-1.259, -1.78, -1.888], [-2.518, -4.451, -1.888], [-5.036, -7.121, -0.629], [-6.294, -9.792, -0.629], [-5.036, -3.561, -0.629], [-6.294, -6.231, -0.629], [-2.518, -7.121, -0.629], [-3.777, -9.792, -0.629], [-2.518, -3.561, -0.629], [-3.777, -6.231, -0.629], [-2.518, 0.0, -0.629], [-3.777, -2.67, -0.629], [0.0, 0.0, -0.629], [-1.259, -2.67, -0.629], [-3.777, -5.341, 0.629], [-5.036, -8.011, 0.629], [-3.777, -1.78, 0.629], [-5.036, -4.451, 0.629], [-6.294, -5.341, 0.629], [-2.518, -8.011, 0.629], [-1.259, -1.78, 0.629], [-2.518, -4.451, 0.629], [-3.777, -8.902, 0.629], [-2.518, -0.89, 0.629], [-6.294, -8.902, 0.629], [-5.036, -0.89, 0.629], [-2.518, -3.561, 1.888], [-3.777, -6.231, 1.888], [-2.518, 0.0, 1.888], [-3.777, -2.67, 1.888], [-5.036, -3.561, 1.888], [-6.294, -6.231, 1.888], [0.0, 0.0, 1.888], [-1.259, -2.67, 1.888], [-2.518, -7.121, 1.888], [-3.777, -9.792, 1.888], [-5.036, -7.121, 1.888], [-6.294, -9.792, 1.888], [-1.259, -1.78, 3.147], [-2.518, -4.451, 3.147], [-3.777, -8.902, 3.147], [-2.518, -0.89, 3.147], [-3.777, -1.78, 3.147], [-5.036, -4.451, 3.147], [-6.294, -8.902, 3.147], [-5.036, -0.89, 3.147], [-1.259, -5.341, 3.147], [-2.518, -8.011, 3.147], [-3.777, -5.341, 3.147], [-5.036, -8.011, 3.147], [-5.037, -3.561, 4.403], [-2.517, -7.12, 4.401], [-7.555, -10.679, 4.403], [-5.038, -10.679, 4.402], [-5.036, -7.12, 4.404], [-3.779, -2.67, 4.404], [-1.26, -2.67, 4.403], [-2.519, -3.56, 4.404], [-3.78, -9.787, 4.405], [-3.777, -6.229, 4.404], [-6.295, -6.228, 4.405], [-6.296, -9.788, 4.405], [-2.518, -0.888, 5.659], [-2.521, -8.008, 5.662], [-5.038, -8.008, 5.663], [-5.038, -0.888, 5.662], [-1.261, -1.781, 5.661], [-3.778, -1.778, 5.661], [-3.78, -5.34, 5.663], [-5.038, -4.448, 5.662], [-2.521, -4.448, 5.664], [-3.78, -8.899, 5.665], [-6.297, -5.34, 5.664], [-6.296, -8.898, 5.662], [-6.301, -9.794, 6.92], [-1.263, -2.673, 6.921], [-7.559, -10.676, 6.921], [-3.782, -6.232, 6.923], [-3.781, -2.67, 6.921], [-5.04, -10.675, 6.918], [-5.04, -7.114, 6.92], [-2.524, -3.553, 6.923], [-3.781, -9.792, 6.925], [-2.522, -7.113, 6.923], [-5.038, -3.553, 6.921], [-6.298, -6.232, 6.924], [-3.78, -5.322, 8.154], [-6.298, -8.877, 8.148], [-2.522, -4.468, 8.15], [-3.782, -1.76, 8.149], [-1.262, -1.759, 8.15], [-5.04, -0.906, 8.148], [-5.04, -8.02, 8.151], [-2.521, -8.018, 8.157], [-3.78, -8.877, 8.15], [-2.522, -0.906, 8.146], [-6.298, -5.321, 8.153], [-5.038, -4.466, 8.15], [-6.294, -9.483, 9.058], [-3.783, -5.92, 9.069], [-5.046, -7.412, 9.06], [-2.513, -0.299, 9.056], [-1.262, -2.355, 9.066], [-3.779, -2.362, 9.062], [-2.526, -3.87, 9.064], [-3.778, -9.48, 9.062], [-6.301, -5.926, 9.064], [-2.52, -7.42, 9.073], [-5.039, -0.314, 9.067], [-5.031, -3.866, 9.064], [-2.513, -0.239, 12.433], [-5.031, -7.87, 12.436], [-5.03, -4.82, 12.434], [-5.03, -1.768, 12.431], [-2.513, -9.395, 12.445], [-2.513, -3.29, 12.462], [-2.513, -6.342, 12.465], [-4.144, -0.246, 15.318], [-1.626, -1.771, 15.318], [-6.661, -7.876, 15.327], [-4.144, -9.402, 15.318], [-1.626, -4.823, 15.33], [-4.145, -3.298, 15.33], [-4.145, -6.35, 15.332], [-5.036, -7.883, 18.17], [-2.518, -6.357, 18.174], [-5.036, -4.831, 18.175], [-2.518, -0.253, 18.162], [-2.518, -9.409, 18.165], [-2.518, -3.305, 18.171], [-5.036, -1.779, 18.166]]}, "structure_relaxed_in_r2scan": {"lattice_angstrom": [[-5.035, 0.0, 0.0], [-2.518, -10.682, 0.0], [1.04, 2.75, 35.49]], "species": ["Cd", "Cd", "Cd", "Cd", "Cd", "Cd", "Cd", "Cd", "Cd", "Cd", "Cd", "Cd", "Cd", "Cd", "H", "H", "H", "H", "H", "H", "H", "H", "H", "H", "H", "H", "C", "C", "C", "C", "C", "C", "C", "C", "C", "C", "C", "C", "C", "C", "C", "C", "C", "C", "C", "C", "C", "C", "C", "C", "C", "C", "C", "C", "C", "C", "C", "C", "C", "C", "C", "C", "C", "C", "C", "C", "C", "C", "C", "C", "C", "C", "C", "C", "C", "C", "C", "C", "C", "C", "C", "C", "C", "C", "C", "C", "C", "C", "C", "C", "C", "C", "C", "C", "C", "C", "C", "C", "C", "C", "C", "C", "C", "C", "C", "C", "C", "C", "C", "C", "C", "C", "C", "C", "C", "C", "C", "C", "C", "C", "C", "C", "C", "C", "C", "C", "C", "C", "C", "C", "C", "C", "C", "C", "C", "C", "C", "C", "C", "C", "C", "C", "C", "C", "C", "C", "C", "C", "C", "C", "C", "C", "C", "C", "C", "C", "C", "C", "C", "C", "C", "C", "C", "C", "C", "C", "C", "C", "C", "C", "C", "C", "C", "C", "C", "C", "C", "C", "C", "C", "C", "C", "C", "C", "C", "C", "C", "C", "C", "C", "C", "C", "C", "C", "H", "H", "H", "H", "H", "H", "H", "H", "H", "H", "H", "H", "Cd", "Cd", "Cd", "Cd", "Cd", "Cd", "Cd", "Cd", "Cd", "Cd", "Cd", "Cd", "Cd", "Cd", "Cd", "Cd", "Cd", "Cd", "Cd", "Cd", "Cd"], "cartesian_positions_angstrom": [[-2.685, -4.529, -14.924], [-2.684, -1.478, -14.924], [-5.203, -3.003, -14.922], [-5.203, -6.055, -14.924], [-2.685, -10.634, -14.927], [-2.685, -7.581, -14.928], [-5.203, -9.107, -14.928], [-1.013, -4.51, -12.032], [-1.012, -1.458, -12.027], [-3.53, -6.036, -12.035], [-3.53, -9.088, -12.041], [-3.53, -2.983, -12.038], [-6.048, -7.562, -12.04], [-6.048, -10.614, -12.044], [-2.518, -0.573, -9.074], [-2.52, -7.695, -9.075], [-2.519, -4.134, -9.076], [-5.038, -7.694, -9.075], [-6.297, -9.217, -9.074], [-6.297, -5.658, -9.073], [-3.78, -5.657, -9.072], [-5.037, -4.134, -9.074], [-3.779, -2.096, -9.073], [-1.261, -2.097, -9.074], [-3.779, -9.216, -9.074], [-5.037, -0.573, -9.074], [-2.52, -7.104, -8.155], [-3.779, -6.252, -8.153], [-6.297, -6.251, -8.154], [-5.038, -7.103, -8.154], [-2.52, -3.543, -8.155], [-1.261, -2.69, -8.154], [-7.555, -10.663, -8.154], [-5.038, -3.542, -8.154], [-5.037, -10.663, -8.154], [-3.778, -9.811, -8.155], [-6.296, -9.811, -8.155], [-3.779, -2.691, -8.154], [-5.037, -0.894, -6.925], [-5.036, -8.015, -6.924], [-2.519, -8.015, -6.925], [-3.777, -5.339, -6.924], [-1.261, -1.778, -6.925], [-2.518, -4.455, -6.925], [-6.294, -5.338, -6.924], [-5.035, -4.454, -6.925], [-2.52, -0.894, -6.925], [-6.295, -8.899, -6.925], [-3.777, -8.899, -6.925], [-3.779, -1.778, -6.925], [-5.037, -0.001, -5.663], [-3.777, -6.232, -5.663], [-5.036, -7.123, -5.663], [-2.518, -7.123, -5.663], [-5.037, -10.683, -5.664], [-2.519, -3.562, -5.664], [-5.036, -3.562, -5.664], [-6.295, -6.231, -5.663], [-1.26, -2.671, -5.663], [-3.778, -9.792, -5.663], [-3.778, -2.671, -5.664], [-6.296, -9.792, -5.664], [-5.038, -0.891, -4.405], [-2.519, -8.012, -4.405], [-6.295, -5.342, -4.405], [-3.777, -5.342, -4.404], [-5.037, -8.012, -4.404], [-1.261, -1.782, -4.404], [-2.52, -0.89, -4.405], [-5.036, -4.451, -4.405], [-3.779, -1.782, -4.405], [-2.518, -4.45, -4.405], [-3.778, -8.903, -4.404], [-6.296, -8.903, -4.405], [0.0, 0.0, -3.147], [-1.259, -2.67, -3.147], [-2.518, -7.121, -3.147], [-3.777, -9.792, -3.147], [-2.518, 0.0, -3.147], [-3.777, -2.67, -3.147], [-5.036, -7.121, -3.147], [-6.294, -9.792, -3.147], [-5.036, -3.561, -3.147], [-6.294, -6.231, -3.147], [-2.518, -3.561, -3.147], [-3.777, -6.231, -3.147], [-6.294, -8.902, -1.888], [-5.036, -0.89, -1.888], [-1.259, -5.341, -1.888], [-2.518, -8.011, -1.888], [-3.777, -8.902, -1.888], [-2.518, -0.89, -1.888], [-3.777, -5.341, -1.888], [-5.036, -8.011, -1.888], [-3.777, -1.78, -1.888], [-5.036, -4.451, -1.888], [-1.259, -1.78, -1.888], [-2.518, -4.451, -1.888], [-5.036, -7.121, -0.629], [-6.294, -9.792, -0.629], [-5.036, -3.561, -0.629], [-6.294, -6.231, -0.629], [-2.518, -7.121, -0.629], [-3.777, -9.792, -0.629], [-2.518, -3.561, -0.629], [-3.777, -6.231, -0.629], [-2.518, 0.0, -0.629], [-3.777, -2.67, -0.629], [0.0, 0.0, -0.629], [-1.259, -2.67, -0.629], [-3.777, -5.341, 0.629], [-5.036, -8.011, 0.629], [-3.777, -1.78, 0.629], [-5.036, -4.451, 0.629], [-6.294, -5.341, 0.629], [-2.518, -8.011, 0.629], [-1.259, -1.78, 0.629], [-2.518, -4.451, 0.629], [-3.777, -8.902, 0.629], [-2.518, -0.89, 0.629], [-6.294, -8.902, 0.629], [-5.036, -0.89, 0.629], [-2.518, -3.561, 1.888], [-3.777, -6.231, 1.888], [-2.518, 0.0, 1.888], [-3.777, -2.67, 1.888], [-5.036, -3.561, 1.888], [-6.294, -6.231, 1.888], [0.0, 0.0, 1.888], [-1.259, -2.67, 1.888], [-2.518, -7.121, 1.888], [-3.777, -9.792, 1.888], [-5.036, -7.121, 1.888], [-6.294, -9.792, 1.888], [-1.259, -1.78, 3.147], [-2.518, -4.451, 3.147], [-3.777, -8.902, 3.147], [-2.518, -0.89, 3.147], [-3.777, -1.78, 3.147], [-5.036, -4.451, 3.147], [-6.294, -8.902, 3.147], [-5.036, -0.89, 3.147], [-1.259, -5.341, 3.147], [-2.518, -8.011, 3.147], [-3.777, -5.341, 3.147], [-5.036, -8.011, 3.147], [-5.036, -3.561, 4.405], [-2.519, -7.122, 4.405], [-7.554, -10.682, 4.405], [-5.036, -10.682, 4.405], [-5.036, -7.121, 4.405], [-3.778, -2.67, 4.405], [-1.26, -2.67, 4.405], [-2.518, -3.561, 4.405], [-3.777, -9.791, 4.405], [-3.778, -6.231, 4.405], [-6.296, -6.23, 4.405], [-6.295, -9.791, 4.405], [-2.518, -0.89, 5.664], [-2.518, -8.011, 5.664], [-5.036, -8.011, 5.664], [-5.036, -0.89, 5.665], [-1.26, -1.781, 5.664], [-3.777, -1.782, 5.664], [-3.777, -5.342, 5.664], [-5.036, -4.451, 5.664], [-2.518, -4.451, 5.664], [-3.777, -8.902, 5.664], [-6.295, -5.342, 5.664], [-6.294, -8.902, 5.664], [-6.294, -9.795, 6.926], [-1.26, -2.675, 6.925], [-7.554, -10.679, 6.926], [-3.778, -6.235, 6.925], [-3.777, -2.675, 6.926], [-5.035, -10.679, 6.926], [-5.036, -7.119, 6.926], [-2.518, -3.559, 6.926], [-3.776, -9.794, 6.925], [-2.518, -7.119, 6.926], [-5.036, -3.559, 6.926], [-6.295, -6.234, 6.926], [-3.777, -5.323, 8.156], [-6.296, -8.882, 8.156], [-2.519, -4.471, 8.156], [-3.778, -1.763, 8.155], [-1.26, -1.762, 8.155], [-5.037, -0.91, 8.155], [-5.037, -8.031, 8.156], [-2.519, -8.03, 8.156], [-3.778, -8.882, 8.155], [-2.519, -0.91, 8.155], [-6.296, -5.323, 8.156], [-5.036, -4.47, 8.156], [-6.295, -9.475, 9.075], [-3.778, -5.915, 9.076], [-5.038, -7.436, 9.075], [-2.518, -0.316, 9.074], [-1.26, -2.355, 9.075], [-3.778, -2.356, 9.074], [-2.52, -3.878, 9.076], [-3.778, -9.474, 9.075], [-6.296, -5.915, 9.076], [-2.519, -7.439, 9.076], [-5.037, -0.319, 9.075], [-5.036, -3.877, 9.075], [-2.493, -0.246, 12.084], [-5.011, -7.875, 12.08], [-5.011, -4.823, 12.083], [-5.011, -1.771, 12.089], [-2.493, -9.402, 12.087], [-2.493, -3.298, 12.08], [-2.493, -6.35, 12.083], [-4.166, -0.264, 14.999], [-1.648, -1.79, 14.999], [-6.683, -7.893, 14.995], [-4.166, -9.419, 14.999], [-1.648, -4.842, 14.994], [-4.166, -3.316, 14.996], [-4.166, -6.368, 14.996], [-5.036, -7.86, 17.79], [-2.518, -6.334, 17.787], [-5.036, -4.808, 17.789], [-2.518, -0.23, 17.792], [-2.518, -9.386, 17.79], [-2.518, -3.282, 17.79], [-5.036, -1.756, 17.792]]}}, {"contact_face": "(0001)", "contact_strains_percent": [-2.0, -3.9], "area_angstrom2": 35.9, "formula": "C128H16Cd25", "electron_barrier_eV": 4.83, "hole_barrier_eV": 0.47, "interface_energy_J_per_m2": -0.61, "k_mesh": [6, 4, 1], "largest_force_eV_per_angstrom": 0.219, "relaxation_settled": true, "thickest_mixed_layer_angstrom": 0.0, "contact_atoms": 25, "contact_atoms_over_3.6_angstrom_from_the_semiconductors": 25, "structure_from_the_learned_potential": {"lattice_angstrom": [[-5.035, 0.0, 0.0], [-2.518, -7.121, 0.0], [-0.264, -0.825, 39.321]], "species": ["Cd", "Cd", "Cd", "Cd", "Cd", "Cd", "Cd", "Cd", "Cd", "Cd", "H", "H", "H", "H", "H", "H", "H", "H", "C", "C", "C", "C", "C", "C", "C", "C", "C", "C", "C", "C", "C", "C", "C", "C", "C", "C", "C", "C", "C", "C", "C", "C", "C", "C", "C", "C", "C", "C", "C", "C", "C", "C", "C", "C", "C", "C", "C", "C", "C", "C", "C", "C", "C", "C", "C", "C", "C", "C", "C", "C", "C", "C", "C", "C", "C", "C", "C", "C", "C", "C", "C", "C", "C", "C", "C", "C", "C", "C", "C", "C", "C", "C", "C", "C", "C", "C", "C", "C", "C", "C", "C", "C", "C", "C", "C", "C", "C", "C", "C", "C", "C", "C", "C", "C", "C", "C", "C", "C", "C", "C", "C", "C", "C", "C", "C", "C", "C", "C", "C", "C", "C", "C", "C", "C", "C", "C", "C", "C", "C", "C", "C", "C", "C", "C", "C", "C", "H", "H", "H", "H", "H", "H", "H", "H", "Cd", "Cd", "Cd", "Cd", "Cd", "Cd", "Cd", "Cd", "Cd", "Cd", "Cd", "Cd", "Cd", "Cd", "Cd"], "cartesian_positions_angstrom": [[-4.387, -6.87, -16.616], [-4.387, -4.023, -16.596], [-4.39, -1.176, -16.594], [-1.873, -2.597, -16.588], [-1.875, -5.446, -16.573], [-6.078, -6.867, -13.706], [-6.081, -4.019, -13.675], [-1.043, -1.167, -13.575], [-3.562, -2.595, -13.55], [-3.562, -5.444, -13.45], [-5.029, -3.87, -10.324], [-5.031, -0.314, -10.325], [-1.256, -2.359, -10.328], [-6.294, -5.919, -10.322], [-2.518, -0.312, -10.324], [-3.764, -5.927, -10.317], [-3.772, -2.362, -10.322], [-2.512, -3.868, -10.321], [-1.26, -1.763, -9.411], [-5.036, -4.467, -9.409], [-3.775, -5.322, -9.406], [-6.298, -5.32, -9.407], [-2.52, -0.911, -9.408], [-3.776, -1.764, -9.407], [-5.035, -0.913, -9.409], [-2.519, -4.467, -9.407], [-3.778, -2.674, -8.177], [-2.519, -3.556, -8.177], [-1.261, -2.672, -8.18], [-3.775, -6.236, -8.179], [-5.038, -3.557, -8.178], [-6.295, -6.238, -8.182], [-2.518, -7.123, -8.18], [-5.034, -7.121, -8.178], [-3.778, -5.345, -6.917], [-3.773, -1.783, -6.917], [-5.036, -4.448, -6.919], [-2.519, -4.45, -6.918], [-1.255, -1.782, -6.919], [-2.515, -0.89, -6.918], [-6.296, -5.344, -6.922], [-5.032, -0.89, -6.918], [-3.778, -6.233, -5.66], [-5.038, -0.006, -5.66], [-2.52, -0.005, -5.659], [-3.773, -2.667, -5.658], [-1.259, -2.67, -5.662], [-2.517, -3.562, -5.662], [-5.032, -3.559, -5.662], [-6.297, -6.233, -5.662], [-5.038, -4.45, -4.407], [-2.518, -0.893, -4.403], [-3.78, -5.34, -4.405], [-6.297, -5.339, -4.405], [-5.037, -0.893, -4.403], [-2.522, -4.451, -4.406], [-3.777, -1.778, -4.403], [-1.26, -1.78, -4.406], [-5.036, -3.561, -3.147], [-6.294, -6.231, -3.147], [-2.518, -3.561, -3.147], [-3.777, -6.231, -3.147], [-2.518, 0.0, -3.147], [-3.777, -2.67, -3.147], [0.0, 0.0, -3.147], [-1.259, -2.67, -3.147], [-3.777, -1.78, -1.888], [-5.036, -4.451, -1.888], [-1.259, -1.78, -1.888], [-2.518, -4.451, -1.888], [-3.777, -5.341, -1.888], [-2.518, -0.89, -1.888], [-6.294, -5.341, -1.888], [-5.036, -0.89, -1.888], [-2.518, 0.0, -0.629], [-3.777, -2.67, -0.629], [0.0, 0.0, -0.629], [-1.259, -2.67, -0.629], [-2.518, -3.561, -0.629], [-3.777, -6.231, -0.629], [-5.036, -3.561, -0.629], [-6.294, -6.231, -0.629], [-3.777, -5.341, 0.629], [-2.518, -0.89, 0.629], [-6.294, -5.341, 0.629], [-5.036, -0.89, 0.629], [-1.259, -1.78, 0.629], [-2.518, -4.451, 0.629], [-3.777, -1.78, 0.629], [-5.036, -4.451, 0.629], [-2.518, -3.561, 1.888], [-3.777, -6.231, 1.888], [-5.036, -3.561, 1.888], [-6.294, -6.231, 1.888], [0.0, 0.0, 1.888], [-1.259, -2.67, 1.888], [-2.518, 0.0, 1.888], [-3.777, -2.67, 1.888], [-1.259, -1.78, 3.147], [-2.518, -4.451, 3.147], [-3.777, -1.78, 3.147], [-5.036, -4.451, 3.147], [-6.294, -5.341, 3.147], [-5.036, -0.89, 3.147], [-3.777, -5.341, 3.147], [-2.518, -0.89, 3.147], [-5.037, -7.121, 4.405], [-1.259, -2.67, 4.406], [-5.037, -3.562, 4.407], [-6.296, -6.232, 4.405], [-3.779, -2.672, 4.406], [-2.518, -3.561, 4.407], [-2.52, -7.12, 4.404], [-3.779, -6.232, 4.403], [-5.036, -4.454, 5.662], [-2.516, -4.45, 5.664], [-6.296, -5.345, 5.662], [-1.26, -1.781, 5.663], [-3.775, -5.345, 5.663], [-2.522, -0.889, 5.662], [-3.78, -1.783, 5.664], [-5.037, -0.886, 5.662], [-2.52, -3.561, 6.921], [-5.039, -7.124, 6.921], [-3.78, -6.231, 6.922], [-5.04, -3.564, 6.918], [-1.261, -2.669, 6.92], [-7.555, -7.122, 6.92], [-3.781, -2.673, 6.919], [-6.296, -6.23, 6.919], [-2.52, -4.454, 8.179], [-1.258, -1.778, 8.179], [-6.297, -5.34, 8.179], [-2.518, -0.894, 8.18], [-3.778, -1.779, 8.178], [-3.78, -5.339, 8.18], [-5.035, -0.892, 8.179], [-5.039, -4.454, 8.179], [-2.521, -7.103, 9.408], [-3.777, -2.692, 9.404], [-1.258, -2.693, 9.404], [-5.036, -3.54, 9.406], [-2.518, -3.542, 9.407], [-6.296, -6.254, 9.405], [-3.779, -6.254, 9.406], [-5.037, -7.103, 9.409], [-1.255, -2.099, 10.321], [-5.037, -0.578, 10.324], [-5.038, -4.135, 10.323], [-3.775, -2.092, 10.318], [-3.778, -5.659, 10.323], [-2.517, -0.576, 10.326], [-2.516, -4.137, 10.324], [-6.293, -5.654, 10.319], [-3.821, -6.267, 13.583], [-1.304, -1.994, 13.595], [-3.821, -3.419, 13.642], [-6.339, -4.841, 13.688], [-3.822, -0.569, 13.692], [-7.163, -6.27, 16.632], [-4.644, -4.846, 16.638], [-2.126, -3.421, 16.632], [-4.645, -1.998, 16.625], [-2.125, -0.573, 16.631], [-3.824, -6.268, 19.672], [-6.343, -4.845, 19.688], [-3.825, -3.419, 19.676], [-1.307, -1.997, 19.671], [-3.826, -0.571, 19.684]]}, "structure_relaxed_in_r2scan": {"lattice_angstrom": [[-5.035, 0.0, 0.0], [-2.518, -7.121, 0.0], [-0.297, -0.873, 39.207]], "species": ["Cd", "Cd", "Cd", "Cd", "Cd", "Cd", "Cd", "Cd", "Cd", "Cd", "H", "H", "H", "H", "H", "H", "H", "H", "C", "C", "C", "C", "C", "C", "C", "C", "C", "C", "C", "C", "C", "C", "C", "C", "C", "C", "C", "C", "C", "C", "C", "C", "C", "C", "C", "C", "C", "C", "C", "C", "C", "C", "C", "C", "C", "C", "C", "C", "C", "C", "C", "C", "C", "C", "C", "C", "C", "C", "C", "C", "C", "C", "C", "C", "C", "C", "C", "C", "C", "C", "C", "C", "C", "C", "C", "C", "C", "C", "C", "C", "C", "C", "C", "C", "C", "C", "C", "C", "C", "C", "C", "C", "C", "C", "C", "C", "C", "C", "C", "C", "C", "C", "C", "C", "C", "C", "C", "C", "C", "C", "C", "C", "C", "C", "C", "C", "C", "C", "C", "C", "C", "C", "C", "C", "C", "C", "C", "C", "C", "C", "C", "C", "C", "C", "C", "C", "H", "H", "H", "H", "H", "H", "H", "H", "Cd", "Cd", "Cd", "Cd", "Cd", "Cd", "Cd", "Cd", "Cd", "Cd", "Cd", "Cd", "Cd", "Cd", "Cd"], "cartesian_positions_angstrom": [[-4.398, -6.927, -16.558], [-4.398, -4.079, -16.533], [-4.4, -1.23, -16.534], [-1.881, -2.654, -16.535], [-1.881, -5.502, -16.524], [-6.071, -6.832, -13.549], [-6.072, -3.983, -13.545], [-1.036, -1.134, -13.534], [-3.554, -2.558, -13.522], [-3.554, -5.407, -13.49], [-5.039, -3.876, -10.326], [-5.042, -0.305, -10.335], [-1.264, -2.352, -10.332], [-6.293, -5.916, -10.332], [-2.519, -0.312, -10.342], [-3.791, -5.929, -10.327], [-3.78, -2.351, -10.337], [-2.518, -3.881, -10.337], [-1.257, -1.76, -9.413], [-5.038, -4.469, -9.409], [-3.782, -5.324, -9.416], [-6.293, -5.322, -9.414], [-2.515, -0.905, -9.423], [-3.776, -1.757, -9.418], [-5.037, -0.902, -9.419], [-2.52, -4.468, -9.414], [-3.774, -2.671, -8.187], [-2.515, -3.555, -8.183], [-1.257, -2.674, -8.184], [-3.78, -6.235, -8.186], [-5.032, -3.554, -8.185], [-6.298, -6.236, -8.184], [-2.521, -7.116, -8.187], [-5.037, -7.118, -8.19], [-3.775, -5.342, -6.923], [-3.78, -1.775, -6.926], [-5.034, -4.446, -6.923], [-2.516, -4.447, -6.923], [-1.262, -1.781, -6.924], [-2.52, -0.885, -6.924], [-6.291, -5.342, -6.924], [-5.043, -0.884, -6.923], [-3.774, -6.229, -5.661], [-5.033, 0.0, -5.66], [-2.512, -0.001, -5.661], [-3.78, -2.666, -5.666], [-1.261, -2.67, -5.663], [-2.52, -3.558, -5.665], [-5.035, -3.559, -5.664], [-6.291, -6.232, -5.665], [-5.031, -4.447, -4.405], [-2.518, -0.89, -4.402], [-3.771, -5.336, -4.404], [-6.289, -5.338, -4.407], [-5.034, -0.891, -4.404], [-2.514, -4.447, -4.407], [-3.774, -1.779, -4.404], [-1.257, -1.778, -4.405], [-5.036, -3.561, -3.147], [-6.294, -6.231, -3.147], [-2.518, -3.561, -3.147], [-3.777, -6.231, -3.147], [-2.518, 0.0, -3.147], [-3.777, -2.67, -3.147], [0.0, 0.0, -3.147], [-1.259, -2.67, -3.147], [-3.777, -1.78, -1.888], [-5.036, -4.451, -1.888], [-1.259, -1.78, -1.888], [-2.518, -4.451, -1.888], [-3.777, -5.341, -1.888], [-2.518, -0.89, -1.888], [-6.294, -5.341, -1.888], [-5.036, -0.89, -1.888], [-2.518, 0.0, -0.629], [-3.777, -2.67, -0.629], [0.0, 0.0, -0.629], [-1.259, -2.67, -0.629], [-2.518, -3.561, -0.629], [-3.777, -6.231, -0.629], [-5.036, -3.561, -0.629], [-6.294, -6.231, -0.629], [-3.777, -5.341, 0.629], [-2.518, -0.89, 0.629], [-6.294, -5.341, 0.629], [-5.036, -0.89, 0.629], [-1.259, -1.78, 0.629], [-2.518, -4.451, 0.629], [-3.777, -1.78, 0.629], [-5.036, -4.451, 0.629], [-2.518, -3.561, 1.888], [-3.777, -6.231, 1.888], [-5.036, -3.561, 1.888], [-6.294, -6.231, 1.888], [0.0, 0.0, 1.888], [-1.259, -2.67, 1.888], [-2.518, 0.0, 1.888], [-3.777, -2.67, 1.888], [-1.259, -1.78, 3.147], [-2.518, -4.451, 3.147], [-3.777, -1.78, 3.147], [-5.036, -4.451, 3.147], [-6.294, -5.341, 3.147], [-5.036, -0.89, 3.147], [-3.777, -5.341, 3.147], [-2.518, -0.89, 3.147], [-5.035, -7.119, 4.406], [-1.259, -2.668, 4.407], [-5.035, -3.56, 4.407], [-6.296, -6.23, 4.406], [-3.778, -2.669, 4.407], [-2.517, -3.56, 4.406], [-2.518, -7.12, 4.405], [-3.777, -6.23, 4.407], [-5.036, -4.448, 5.667], [-2.518, -4.448, 5.667], [-6.293, -5.34, 5.666], [-1.254, -1.778, 5.666], [-3.776, -5.34, 5.665], [-2.514, -0.887, 5.666], [-3.772, -1.778, 5.666], [-5.033, -0.886, 5.665], [-2.515, -3.558, 6.924], [-5.034, -7.118, 6.924], [-3.775, -6.227, 6.926], [-5.031, -3.557, 6.926], [-1.258, -2.666, 6.927], [-7.549, -7.12, 6.926], [-3.774, -2.664, 6.927], [-6.294, -6.225, 6.927], [-2.513, -4.448, 8.186], [-1.256, -1.774, 8.189], [-6.287, -5.33, 8.189], [-2.516, -0.89, 8.185], [-3.772, -1.775, 8.191], [-3.77, -5.332, 8.187], [-5.032, -0.893, 8.185], [-5.028, -4.449, 8.186], [-2.512, -7.101, 9.414], [-3.772, -2.687, 9.421], [-1.257, -2.688, 9.418], [-5.031, -3.537, 9.416], [-2.515, -3.538, 9.416], [-6.29, -6.25, 9.414], [-3.772, -6.25, 9.415], [-5.032, -7.1, 9.416], [-1.259, -2.093, 10.336], [-5.035, -0.57, 10.334], [-5.034, -4.126, 10.337], [-3.77, -2.096, 10.34], [-3.772, -5.655, 10.333], [-2.518, -0.567, 10.336], [-2.521, -4.129, 10.335], [-6.287, -5.653, 10.329], [-3.817, -6.234, 13.578], [-1.299, -1.962, 13.575], [-3.816, -3.385, 13.583], [-6.334, -4.809, 13.592], [-3.818, -0.537, 13.588], [-7.183, -6.34, 16.6], [-4.665, -4.916, 16.599], [-2.148, -3.492, 16.607], [-4.665, -2.067, 16.589], [-2.148, -0.642, 16.59], [-3.798, -6.234, 19.647], [-6.316, -4.81, 19.648], [-3.798, -3.386, 19.645], [-1.28, -1.962, 19.609], [-3.798, -0.537, 19.646]]}}, {"contact_face": "(0001)", "contact_strains_percent": [5.1, -6.6], "area_angstrom2": 44.8, "formula": "C150H20Cd36", "electron_barrier_eV": 4.87, "hole_barrier_eV": 0.42, "interface_energy_J_per_m2": -0.51, "k_mesh": [4, 4, 1], "largest_force_eV_per_angstrom": 0.281, "relaxation_settled": true, "thickest_mixed_layer_angstrom": 0.0, "contact_atoms": 36, "contact_atoms_over_3.6_angstrom_from_the_semiconductors": 36, "structure_from_the_learned_potential": {"lattice_angstrom": [[-5.035, 3.561, 0.0], [-2.518, -7.121, 0.0], [0.272, 3.286, 40.605]], "species": ["Cd", "Cd", "Cd", "Cd", "Cd", "Cd", "Cd", "Cd", "Cd", "Cd", "Cd", "Cd", "H", "H", "H", "H", "H", "H", "H", "H", "H", "H", "C", "C", "C", "C", "C", "C", "C", "C", "C", "C", "C", "C", "C", "C", "C", "C", "C", "C", "C", "C", "C", "C", "C", "C", "C", "C", "C", "C", "C", "C", "C", "C", "C", "C", "C", "C", "C", "C", "C", "C", "C", "C", "C", "C", "C", "C", "C", "C", "C", "C", "C", "C", "C", "C", "C", "C", "C", "C", "C", "C", "C", "C", "C", "C", "C", "C", "C", "C", "C", "C", "C", "C", "C", "C", "C", "C", "C", "C", "C", "C", "C", "C", "C", "C", "C", "C", "C", "C", "C", "C", "C", "C", "C", "C", "C", "C", "C", "C", "C", "C", "C", "C", "C", "C", "C", "C", "C", "C", "C", "C", "C", "C", "C", "C", "C", "C", "C", "C", "C", "C", "C", "C", "C", "C", "C", "C", "C", "C", "C", "C", "C", "C", "C", "C", "C", "C", "C", "C", "C", "C", "C", "C", "C", "C", "C", "C", "C", "C", "C", "C", "H", "H", "H", "H", "H", "H", "H", "H", "H", "H", "Cd", "Cd", "Cd", "Cd", "Cd", "Cd", "Cd", "Cd", "Cd", "Cd", "Cd", "Cd", "Cd", "Cd", "Cd", "Cd", "Cd", "Cd", "Cd", "Cd", "Cd", "Cd", "Cd", "Cd"], "cartesian_positions_angstrom": [[-4.575, -5.146, -15.276], [-2.058, -0.996, -15.268], [-2.053, -3.963, -15.265], [-4.575, -2.181, -15.249], [-7.09, -3.371, -15.273], [-4.572, 0.782, -15.249], [-2.984, -5.188, -12.385], [-2.99, -2.225, -12.315], [-5.508, 2.523, -12.368], [-2.984, 0.745, -12.313], [-5.51, -3.409, -12.292], [-5.504, -0.438, -12.266], [-2.506, -4.138, -9.07], [-6.287, -2.088, -9.068], [-1.248, -2.096, -9.07], [-2.514, -0.579, -9.07], [-3.774, 1.469, -9.072], [-3.771, -5.647, -9.069], [-3.771, -2.088, -9.064], [-5.03, 2.98, -9.066], [-5.029, -4.141, -9.066], [-5.025, -0.586, -9.066], [-2.513, -3.543, -8.152], [-2.516, -7.105, -8.15], [-1.257, 0.874, -8.155], [-3.773, -2.687, -8.149], [-6.292, -2.689, -8.153], [-2.515, 0.016, -8.152], [-1.253, -2.689, -8.151], [-5.036, 0.008, -8.149], [-3.778, 0.867, -8.159], [-5.032, -3.543, -8.15], [-2.514, -4.455, -6.924], [-2.513, -0.893, -6.922], [-5.03, -0.899, -6.916], [-1.255, -1.775, -6.924], [-6.291, -1.777, -6.925], [-3.774, -5.335, -6.928], [-5.029, 2.664, -6.923], [-3.77, -1.777, -6.919], [-5.038, -4.459, -6.925], [-3.774, 1.775, -6.927], [-6.29, -2.669, -5.664], [-2.514, -0.003, -5.66], [-5.032, -3.562, -5.668], [-5.029, -0.002, -5.66], [-2.515, -3.563, -5.662], [-1.253, -2.672, -5.665], [-1.255, 0.89, -5.669], [-3.773, -2.673, -5.662], [0.006, -0.001, -5.664], [-3.772, 0.888, -5.663], [-2.518, -0.891, -4.4], [-3.773, -1.784, -4.404], [-6.289, -1.78, -4.402], [-5.028, -0.892, -4.401], [-5.03, -4.452, -4.406], [-3.775, 1.782, -4.406], [-1.258, -1.782, -4.403], [-2.514, -4.453, -4.403], [-5.035, 2.67, -4.403], [-3.772, -5.345, -4.405], [-2.518, 0.0, -3.147], [-3.777, -2.67, -3.147], [-5.036, -3.561, -3.147], [-3.777, 0.89, -3.147], [0.0, 0.0, -3.147], [-1.259, -2.67, -3.147], [-2.518, -3.561, -3.147], [-1.259, 0.89, -3.147], [-5.036, 0.0, -3.147], [-6.294, -2.67, -3.147], [-3.777, -5.341, -1.888], [-2.518, -0.89, -1.888], [-3.777, -1.78, -1.888], [-5.036, -4.451, -1.888], [-6.294, -1.78, -1.888], [-5.036, 2.67, -1.888], [-1.259, -1.78, -1.888], [-2.518, -4.451, -1.888], [-3.777, 1.78, -1.888], [-5.036, -0.89, -1.888], [-2.518, -3.561, -0.629], [-1.259, 0.89, -0.629], [-2.518, 0.0, -0.629], [-3.777, -2.67, -0.629], [-5.036, 0.0, -0.629], [-6.294, -2.67, -0.629], [0.0, 0.0, -0.629], [-1.259, -2.67, -0.629], [-5.036, -3.561, -0.629], [-3.777, 0.89, -0.629], [-1.259, -1.78, 0.629], [-2.518, -4.451, 0.629], [-3.777, -5.341, 0.629], [-2.518, -0.89, 0.629], [-3.777, 1.78, 0.629], [-5.036, -0.89, 0.629], [-6.294, -1.78, 0.629], [-5.036, 2.67, 0.629], [-3.777, -1.78, 0.629], [-5.036, -4.451, 0.629], [0.0, 0.0, 1.888], [-1.259, -2.67, 1.888], [-2.518, -3.561, 1.888], [-1.259, 0.89, 1.888], [-5.036, -3.561, 1.888], [-3.777, 0.89, 1.888], [-5.036, 0.0, 1.888], [-6.294, -2.67, 1.888], [-2.518, 0.0, 1.888], [-3.777, -2.67, 1.888], [-6.294, -1.78, 3.147], [-5.036, 2.67, 3.147], [-1.259, -1.78, 3.147], [-2.518, -4.451, 3.147], [-3.777, -1.78, 3.147], [-5.036, -4.451, 3.147], [-3.777, 1.78, 3.147], [-5.036, -0.89, 3.147], [-3.777, -5.341, 3.147], [-2.518, -0.89, 3.147], [-2.522, -0.001, 4.404], [-2.521, -3.56, 4.4], [-6.293, -2.672, 4.401], [-3.78, 0.892, 4.403], [-5.039, 0.001, 4.405], [-2.518, -7.12, 4.402], [-1.263, -2.67, 4.401], [-5.035, -3.561, 4.405], [-3.779, -2.669, 4.404], [-1.263, 0.889, 4.406], [-2.514, -0.891, 5.661], [-2.515, -4.451, 5.66], [-3.773, -1.777, 5.66], [-3.771, 1.781, 5.662], [-6.289, -1.777, 5.659], [-1.255, -1.78, 5.659], [-3.774, -5.34, 5.663], [-5.031, -4.452, 5.661], [-5.032, 2.669, 5.66], [-5.03, -0.89, 5.662], [-1.256, 0.891, 6.922], [-3.771, -2.67, 6.917], [-2.513, -3.56, 6.919], [-1.255, -2.67, 6.919], [-2.516, 0.0, 6.92], [-6.294, -2.671, 6.915], [-5.033, -3.558, 6.916], [-3.774, 0.892, 6.921], [0.002, 0.0, 6.917], [-5.032, 0.002, 6.919], [-3.773, -5.337, 8.182], [-2.514, -4.454, 8.176], [-1.255, -1.777, 8.177], [-5.032, 2.669, 8.173], [-3.773, -1.776, 8.175], [-5.031, -4.45, 8.176], [-3.772, 1.786, 8.178], [-2.514, -0.891, 8.18], [-6.292, -1.78, 8.173], [-5.033, -0.891, 8.177], [-2.516, -3.54, 9.404], [-3.774, -2.689, 9.402], [-3.774, 0.873, 9.405], [-2.518, 0.02, 9.407], [-1.262, 0.872, 9.409], [-5.031, 0.019, 9.408], [-1.255, -2.69, 9.405], [-6.292, -2.687, 9.405], [-5.032, -3.539, 9.404], [-2.519, -7.099, 9.401], [-3.777, 1.47, 10.321], [-3.772, -2.094, 10.319], [-2.515, -4.135, 10.321], [-2.516, -0.573, 10.326], [-3.774, -5.652, 10.325], [-6.293, -2.084, 10.317], [-5.033, -0.578, 10.325], [-5.04, 2.981, 10.315], [-1.255, -2.093, 10.321], [-5.036, -4.138, 10.319], [-4.157, -2.212, 13.568], [-4.155, 0.758, 13.578], [-6.676, -3.394, 13.593], [-1.638, -3.988, 13.603], [-4.156, -5.172, 13.642], [-1.641, -1.02, 13.65], [-5.07, -3.445, 16.529], [-5.068, -0.481, 16.529], [-2.552, -2.26, 16.542], [-2.552, 0.708, 16.546], [-2.549, -5.228, 16.545], [-5.067, 2.485, 16.546], [-6.678, -3.35, 19.462], [-4.161, -5.13, 19.463], [-1.642, -0.976, 19.466], [-1.642, -3.943, 19.461], [-4.16, 0.804, 19.46], [-4.16, -2.163, 19.457], [-5.198, 2.767, 22.424], [-2.681, 0.987, 22.419], [-2.68, -1.98, 22.413], [-2.68, -4.948, 22.418], [-5.198, -0.199, 22.415], [-5.198, -3.167, 22.415]]}, "structure_relaxed_in_r2scan": {"lattice_angstrom": [[-5.035, 3.561, 0.0], [-2.518, -7.121, 0.0], [0.369, 3.134, 40.555]], "species": ["Cd", "Cd", "Cd", "Cd", "Cd", "Cd", "Cd", "Cd", "Cd", "Cd", "Cd", "Cd", "H", "H", "H", "H", "H", "H", "H", "H", "H", "H", "C", "C", "C", "C", "C", "C", "C", "C", "C", "C", "C", "C", "C", "C", "C", "C", "C", "C", "C", "C", "C", "C", "C", "C", "C", "C", "C", "C", "C", "C", "C", "C", "C", "C", "C", "C", "C", "C", "C", "C", "C", "C", "C", "C", "C", "C", "C", "C", "C", "C", "C", "C", "C", "C", "C", "C", "C", "C", "C", "C", "C", "C", "C", "C", "C", "C", "C", "C", "C", "C", "C", "C", "C", "C", "C", "C", "C", "C", "C", "C", "C", "C", "C", "C", "C", "C", "C", "C", "C", "C", "C", "C", "C", "C", "C", "C", "C", "C", "C", "C", "C", "C", "C", "C", "C", "C", "C", "C", "C", "C", "C", "C", "C", "C", "C", "C", "C", "C", "C", "C", "C", "C", "C", "C", "C", "C", "C", "C", "C", "C", "C", "C", "C", "C", "C", "C", "C", "C", "C", "C", "C", "C", "C", "C", "C", "C", "C", "C", "C", "C", "H", "H", "H", "H", "H", "H", "H", "H", "H", "H", "Cd", "Cd", "Cd", "Cd", "Cd", "Cd", "Cd", "Cd", "Cd", "Cd", "Cd", "Cd", "Cd", "Cd", "Cd", "Cd", "Cd", "Cd", "Cd", "Cd", "Cd", "Cd", "Cd", "Cd"], "cartesian_positions_angstrom": [[-4.55, -5.136, -15.183], [-2.034, -0.982, -15.17], [-2.029, -3.952, -15.16], [-4.55, -2.171, -15.162], [-7.065, -3.361, -15.169], [-4.546, 0.794, -15.16], [-2.998, -5.224, -12.333], [-2.997, -2.251, -12.307], [-5.512, 2.491, -12.324], [-2.998, 0.716, -12.292], [-5.514, -3.441, -12.285], [-5.515, -0.477, -12.282], [-2.523, -4.132, -9.08], [-6.297, -2.092, -9.08], [-1.262, -2.098, -9.087], [-2.515, -0.576, -9.074], [-3.778, 1.464, -9.079], [-3.775, -5.661, -9.088], [-3.78, -2.095, -9.082], [-5.034, 2.989, -9.083], [-5.036, -4.137, -9.079], [-5.039, -0.567, -9.082], [-2.523, -3.543, -8.159], [-2.517, -7.106, -8.161], [-1.256, 0.871, -8.168], [-3.781, -2.689, -8.164], [-6.296, -2.688, -8.164], [-2.516, 0.018, -8.157], [-1.265, -2.689, -8.168], [-5.04, 0.023, -8.162], [-3.777, 0.87, -8.161], [-5.039, -3.544, -8.16], [-2.52, -4.457, -6.93], [-2.519, -0.899, -6.93], [-5.04, -0.89, -6.931], [-1.256, -1.781, -6.933], [-6.296, -1.781, -6.93], [-3.776, -5.346, -6.931], [-5.034, 2.668, -6.927], [-3.783, -1.779, -6.932], [-5.034, -4.458, -6.93], [-3.777, 1.781, -6.93], [-6.29, -2.671, -5.666], [-2.516, -0.002, -5.672], [-5.034, -3.567, -5.668], [-5.035, 0.002, -5.667], [-2.517, -3.564, -5.668], [-1.26, -2.668, -5.666], [-1.257, 0.888, -5.665], [-3.777, -2.673, -5.67], [0.004, -0.002, -5.664], [-3.775, 0.892, -5.666], [-2.518, -0.886, -4.408], [-3.776, -1.783, -4.409], [-6.296, -1.781, -4.405], [-5.036, -0.888, -4.407], [-5.034, -4.45, -4.405], [-3.774, 1.78, -4.405], [-1.258, -1.779, -4.405], [-2.519, -4.449, -4.406], [-5.032, 2.67, -4.403], [-3.776, -5.343, -4.406], [-2.518, 0.0, -3.147], [-3.777, -2.67, -3.147], [-5.036, -3.561, -3.147], [-3.777, 0.89, -3.147], [0.0, 0.0, -3.147], [-1.259, -2.67, -3.147], [-2.518, -3.561, -3.147], [-1.259, 0.89, -3.147], [-5.036, 0.0, -3.147], [-6.294, -2.67, -3.147], [-3.777, -5.341, -1.888], [-2.518, -0.89, -1.888], [-3.777, -1.78, -1.888], [-5.036, -4.451, -1.888], [-6.294, -1.78, -1.888], [-5.036, 2.67, -1.888], [-1.259, -1.78, -1.888], [-2.518, -4.451, -1.888], [-3.777, 1.78, -1.888], [-5.036, -0.89, -1.888], [-2.518, -3.561, -0.629], [-1.259, 0.89, -0.629], [-2.518, 0.0, -0.629], [-3.777, -2.67, -0.629], [-5.036, 0.0, -0.629], [-6.294, -2.67, -0.629], [0.0, 0.0, -0.629], [-1.259, -2.67, -0.629], [-5.036, -3.561, -0.629], [-3.777, 0.89, -0.629], [-1.259, -1.78, 0.629], [-2.518, -4.451, 0.629], [-3.777, -5.341, 0.629], [-2.518, -0.89, 0.629], [-3.777, 1.78, 0.629], [-5.036, -0.89, 0.629], [-6.294, -1.78, 0.629], [-5.036, 2.67, 0.629], [-3.777, -1.78, 0.629], [-5.036, -4.451, 0.629], [0.0, 0.0, 1.888], [-1.259, -2.67, 1.888], [-2.518, -3.561, 1.888], [-1.259, 0.89, 1.888], [-5.036, -3.561, 1.888], [-3.777, 0.89, 1.888], [-5.036, 0.0, 1.888], [-6.294, -2.67, 1.888], [-2.518, 0.0, 1.888], [-3.777, -2.67, 1.888], [-6.294, -1.78, 3.147], [-5.036, 2.67, 3.147], [-1.259, -1.78, 3.147], [-2.518, -4.451, 3.147], [-3.777, -1.78, 3.147], [-5.036, -4.451, 3.147], [-3.777, 1.78, 3.147], [-5.036, -0.89, 3.147], [-3.777, -5.341, 3.147], [-2.518, -0.89, 3.147], [-2.513, 0.002, 4.401], [-2.516, -3.559, 4.403], [-6.291, -2.671, 4.403], [-3.771, 0.892, 4.404], [-5.031, 0.001, 4.406], [-2.514, -7.121, 4.404], [-1.256, -2.67, 4.405], [-5.034, -3.562, 4.406], [-3.776, -2.669, 4.405], [-1.254, 0.892, 4.406], [-2.51, -0.887, 5.661], [-2.512, -4.452, 5.662], [-3.77, -1.778, 5.664], [-3.775, 1.782, 5.664], [-6.286, -1.779, 5.661], [-1.254, -1.782, 5.664], [-3.773, -5.34, 5.666], [-5.031, -4.451, 5.666], [-5.035, 2.671, 5.663], [-5.029, -0.889, 5.666], [-1.249, 0.89, 6.924], [-3.773, -2.667, 6.926], [-2.514, -3.561, 6.924], [-1.252, -2.671, 6.923], [-2.509, 0.0, 6.924], [-6.286, -2.668, 6.923], [-5.028, -3.562, 6.925], [-3.769, 0.893, 6.926], [0.009, -0.003, 6.925], [-5.028, 0.001, 6.924], [-3.769, -5.337, 8.183], [-2.509, -4.453, 8.187], [-1.257, -1.778, 8.184], [-5.031, 2.666, 8.188], [-3.771, -1.776, 8.188], [-5.028, -4.453, 8.186], [-3.77, 1.784, 8.188], [-2.513, -0.889, 8.187], [-6.288, -1.78, 8.188], [-5.03, -0.891, 8.186], [-2.513, -3.538, 9.414], [-3.771, -2.688, 9.417], [-3.773, 0.873, 9.418], [-2.515, 0.022, 9.417], [-1.25, 0.867, 9.409], [-5.029, 0.017, 9.42], [-1.252, -2.691, 9.413], [-6.286, -2.687, 9.419], [-5.03, -3.541, 9.415], [-2.506, -7.101, 9.415], [-3.777, 1.465, 10.337], [-3.769, -2.093, 10.335], [-2.514, -4.129, 10.333], [-2.515, -0.572, 10.335], [-3.768, -5.657, 10.324], [-6.286, -2.089, 10.334], [-5.03, -0.582, 10.334], [-5.021, 2.984, 10.33], [-1.248, -2.094, 10.329], [-5.03, -4.139, 10.33], [-4.155, -2.17, 13.579], [-4.155, 0.796, 13.581], [-6.672, -3.361, 13.586], [-1.637, -3.954, 13.598], [-4.156, -5.137, 13.618], [-1.637, -0.984, 13.623], [-5.13, -3.43, 16.46], [-5.128, -0.465, 16.46], [-2.612, -2.246, 16.461], [-2.612, 0.724, 16.469], [-2.609, -5.215, 16.469], [-5.127, 2.499, 16.479], [-6.668, -3.282, 19.418], [-4.15, -5.062, 19.388], [-1.633, -0.907, 19.404], [-1.633, -3.875, 19.405], [-4.15, 0.871, 19.414], [-4.15, -2.096, 19.397], [-5.166, 2.673, 22.469], [-2.647, 0.89, 22.46], [-2.647, -2.077, 22.462], [-2.648, -5.043, 22.477], [-5.166, -0.294, 22.445], [-5.165, -3.263, 22.442]]}}], "notes_on_the_results": {"notes": ["at hole barriers under 0.59 eV the Fermi level is inside r²SCAN's own valence band, whose holes may hold the barrier up"]}, "run_times": ["structure search with the learned potential PET-MAD, 3 runs (169 to 227 atoms): 1,494 to 2,466 s each on 16 vCPUs (AMD EPYC).", "r²SCAN relaxation in our DFT code, 3 runs (169 to 227 atoms): 213 to 555 s each on 16 vCPUs (AMD EPYC).", "r²SCAN single point in our DFT code, 3 runs (169 to 227 atoms): 476 to 1,450 s each on 16 vCPUs (AMD EPYC)."]}